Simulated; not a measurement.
{"step": "N2H4* → 2 NH2*", "covered_by": "(MeCp)*, 3 in the cell, or 1.9 a nm²", "abbreviations": {"MeCp": "methylcyclopentadienyl, C6H7"}, "face": "Ru(0001)", "about": "Part of a network of reactions for the thermal atomic layer deposition of Ru on itself. The slab was cut from the crystal at rev-vdW-DF2's lattice (a = 2.711, c = 4.276 Å), and is 6.4 Å thick, with its lowest 50% of atoms held. In rev-vdW-DF2's tests of this slab with Cl, CO and an adatom, a finer k-mesh than the energies' moved an energy of adsorption by up to 0.01 eV (0.5%), a wider cell (where the site was the same) by 0.01 eV (0.6%), and more held layers by 0.07 eV (3.3%), where the percentages are of those energies' mean size.", "method": "Plane-wave PAW DFT in our DFT code. rev-vdW-DF2 made the structures and vibrations, from starts that learned potentials proposed, and r²SCAN+rVV10, optB88-vdW and RPBE are single points on those structures. optB88-vdW is close kin to rev-vdW-DF2, so their agreement shows little. RPBE has no dispersion, so it binds large fragments too weakly, to the slab and to each other. A star marks what is adsorbed. Energies are electronic, with no zero-point energy unless they say so. PET-MAD ran with D3 dispersion. The slab is Ru100, with its lowest 50 atoms held, in a cell of 1.59 nm² by 22.5 Å, with a dipole correction. Its k-mesh is 2×2 shifted for structures and 3×3 shifted for energies, which are extrapolated from a Gaussian smearing of 0.2 eV. Each energy had a search for lower electronic states. rev-vdW-DF2's also tested for a magnet, and the other methods have spin only where it found one. In a bond or a structure the slab's atoms are marked (s) and the layer's (l), and z is from the slab's highest atom under the layer alone. Atoms count as bonded within 1.22 times the sum of their covalent radii plus 0.1 Å, and hollows of different stacking aren't told apart. Wavenumbers are with the slab held still, so by the reduced mass the stretch of a bond to one of its atoms is too low, by up to about half where that atom is much the lighter. The layer is held still too, so the stretch of a heavy atom's bond to one of its light atoms can be several times too low. The layer's copies are spectators, and whatever the equation names is added to them. Every structure has that same count, which stay whole on the slab but are arranged anew, and its energy is taken against the layer alone, as its own search arranged it, which needn't be the lowest way. What is added can squeeze the spectators into the rest of a small cell, which can cost more than on a wide face at this coverage. Only a metal atom that is added, bare or in a complex, may bond to spectators, and not if one of its ligands is their like. Any other bond to one counts as another species, and so as another step. Whether such a layer would form, or last at a process's temperature, isn't tested here. Each reactant and product is at its lowest found, in a cell of its own with the whole layer.", "the_layer_alone_in_rev-vdW-DF2": {"copies_by_their_bonds": {"C to 1 Ru (×5)": 2, "C to 1 Ru (×4); C to 2 Ru": 1}}, "search": "The learned potential PET-MAD began 18 scans and 40 guesses with the bonds half made, tried tops in 64 further arrangements of the spectators, and refined the lowest. DFT tried 3 of its lowest paths, and a lower one may exist. Moves between sites, of the spectators too, are taken to be faster than the step.", "known_errors": ["Against 15 barriers of small molecules on Ru, Rh, Ir and NiAl, derived from measurements (three are those of functionals that match molecular beams, one of them RPBE), the mean absolute error was 0.41 eV (46% of the mean size) in rev-vdW-DF2, 0.50 (55%) in r²SCAN+rVV10, 0.35 (39%) in optB88-vdW and 0.16 (18%) in RPBE. On average rev-vdW-DF2 put the 7 from the gas 0.56 eV (77%) too low, the 5 splittings on the surface 0.29 eV (31%) too low and the 3 recombinations 0.28 eV (22%) too high. In rev-vdW-DF2, 29 differences between them of over 0.2 eV (0.87 on average) were 58% off, and 86% had the right sign. So rev-vdW-DF2 missed our pass mark (0.2 eV and 25%, with differences under 50% off and 85% right in sign). RPBE met it. Trends between faces are barely tested. No measured case had a halogen, a precursor or a large ligand, or was on Mo or a silicide.", "That check is of clean faces. Among spectators only two values were checked, water's binding among O on Ru and CO's barrier to burning among O on Rh (with 0.44 of a layer, against the measured 0.5), and the mean absolute error was 0.18 eV (20% of the mean size) in rev-vdW-DF2, 0.33 (37%) in r²SCAN+rVV10, 0.18 (21%) in optB88-vdW and 0.27 (30%) in RPBE. These are too few for a pass.", "A lower arrangement may exist. A fragment that is no step's reactant has seldom had such a start.", "Of 161 random states and tops on covered faces, a search twice as long from another seed found one lower by over 0.1 eV for 29 (18%), by 1.12 eV at most, and only a higher one for 25. It found one for 1 of the 2 that had none.", "In 14 random cases with no spin in the narrower cells, VASP's r²SCAN+rVV10 gave the saddles' heights over their two ends within 0.008 eV of this program's on average (1.0% of their mean size), and 0.04 eV at worst."], "outcome": "The top is a saddle that was converged on DFT's forces, with a negative curvature along its mode. DFT relaxations from its two sides gave the structures before and after it. Those could stop at 0.05 eV/Å, so either may be a shelf and no true minimum.", "top_above_the_reactants_eV": {"covered": {"rev-vdW-DF2": 0.3, "r²SCAN+rVV10": 0.37, "optB88-vdW": 0.3}, "clean": {"rev-vdW-DF2": 0.31, "r²SCAN+rVV10": 0.4, "optB88-vdW": 0.26, "RPBE": 0.29}}, "top_above_the_free_molecule_eV": {"covered": {"rev-vdW-DF2": -0.83, "r²SCAN+rVV10": -0.87, "optB88-vdW": -0.85, "RPBE": 0.08, "range": "0.95 eV, 144% of their mean size (0.04 eV without RPBE)", "signs": "differ, but only by RPBE's"}, "clean": {"rev-vdW-DF2": -1.43, "r²SCAN+rVV10": -1.51, "optB88-vdW": -1.41, "RPBE": -0.49}}, "top_above_the_products_eV": {"covered": {"rev-vdW-DF2": 2.19, "r²SCAN+rVV10": 2.41, "optB88-vdW": 2.17, "RPBE": 2.03, "range": "0.38 eV, 17% of their mean size (0.24 eV without RPBE)"}, "clean": {"rev-vdW-DF2": 1.96, "r²SCAN+rVV10": 2.16, "optB88-vdW": 1.94, "RPBE": 1.89}}, "reaction_energy_eV": {"covered": {"rev-vdW-DF2": -1.89, "r²SCAN+rVV10": -2.04, "optB88-vdW": -1.87, "RPBE": -1.6, "range": "0.44 eV, 24% of their mean size (0.17 eV without RPBE)", "signs": "agree"}, "clean": {"rev-vdW-DF2": -1.65, "r²SCAN+rVV10": -1.76, "optB88-vdW": -1.67, "RPBE": -1.59}}, "rise_of_the_top_from_the_clean_face_eV": {"rev-vdW-DF2": 0.59, "r²SCAN+rVV10": 0.64, "optB88-vdW": 0.57, "RPBE": 0.58, "range": "0.07 eV, 12% of their mean size (0.07 eV without RPBE)", "signs": "agree"}, "rates": {"about": "By transition-state theory, at kT/h over the highest in free energy of the top and the two sides, with no tunnelling, diffusion or count of equivalent paths. Where two fragments meet, a constant is per site, and is to be multiplied by both coverages. The adsorbate's atoms vibrate harmonically on a rigid slab, with imaginary modes and those under 50 cm⁻¹ raised to that, which understates the entropy of what is loosely bound. They leave out the layer's own vibrations and the entropy of its arrangements.", "°C": [200, 300, 400], "forward": {"rev-vdW-DF2_zero_point_change_to_the_top_eV": -0.09, "rev-vdW-DF2_prefactor_over_the_top_at_300_°C_per_s": "9.6e+11", "log10_rate_constant_per_s": {"rev-vdW-DF2": [9.7, 10.1, 10.4], "r²SCAN+rVV10": [8.9, 9.5, 9.9], "optB88-vdW": [9.7, 10.1, 10.4], "RPBE": [8.3, 9.0, 9.5], "range": [1.4, 1.1, 0.9], "range_without_RPBE": [0.8, 0.6, 0.5]}}, "backward": {"rev-vdW-DF2_zero_point_change_to_the_top_eV": 0.0, "rev-vdW-DF2_prefactor_over_the_top_at_300_°C_per_s": "8.6e+12", "log10_rate_constant_per_s": {"rev-vdW-DF2": [-10.4, -6.3, -3.4], "r²SCAN+rVV10": [-12.7, -8.2, -5.1], "optB88-vdW": [-10.2, -6.1, -3.3], "RPBE": [-8.7, -4.9, -2.2], "range": [4.0, 3.3, 2.9], "range_without_RPBE": [2.5, 2.1, 1.8]}}, "from_the_gas": {"about": "Of an ideal gas that is trapped at every collision, and then either leaves or takes this step, on 15 sites a nm². It assumes a free way to where the path begins, which may be a ready hole in the layer, so the real chance may be orders of magnitude lower.", "collisions_per_site_and_s_at_10_Pa": [14000.0, 13000.0, 12000.0], "log10_chance_per_collision_if_the_way_in_is_free": {"rev-vdW-DF2": [0.0, 0.0, 0.0], "r²SCAN+rVV10": [0.0, 0.0, 0.0], "optB88-vdW": [0.0, 0.0, 0.0], "RPBE": [-5.0, -4.8, -4.6], "range": [5.0, 4.8, 4.6], "range_without_RPBE": [0.0, 0.0, 0.0]}}}, "in_rev-vdW-DF2": {"apart": {"N2H4*": "N to 1 Ru", "NH2*": "N to 2 Ru"}, "along_the_path": {"before": {"eV_against_the_top_on_the_structures_mesh": -0.24, "parting_N1–N4_Å": 1.47, "bonded": "N to 1 Ru (×2)"}, "top": {"eV_against_the_top_on_the_structures_mesh": 0.0, "parting_N1–N4_Å": 1.8, "bonded": "N to 1 Ru (×2)"}, "after": {"eV_against_the_top_on_the_structures_mesh": -1.83, "parting_N1–N4_Å": 3.03, "bonded": "N to 2 Ru (×2)"}}, "at_the_top": {"bonds_to_the_slab_Å": {"N1–Ru(s)": [2.07], "N4–Ru(s)": [2.08]}, "own_bonds_Å": {"N1–H2": 1.03, "N1–H3": 1.03, "N1–N4": 1.8, "N4–H5": 1.03, "N4–H6": 1.03}, "bader_charge_e": -0.11, "bader_charges_e": {"N1": -0.77, "H2": 0.36, "H3": 0.36, "N4": -0.77, "H5": 0.36, "H6": 0.35}, "work_function_eV": {"the_layer_alone": 3.84, "with_it": 3.42}, "wavenumbers_cm-1": "459i 130 165 215 399 418 524 542 828 892 912 929 1423 1454 3255 3278 3381 3386", "to_the_nearest_spectators_Å": ["H2–H(l) 2.22", "N4–H(l) 2.60", "H3–H(l) 2.72"], "structure_Å": "N1 0.00 0.00 1.97; H2 0.50 0.64 2.61; H3 -0.87 -0.31 2.42; N4 0.99 -1.51 1.98; H5 0.43 -2.17 2.54; H6 1.83 -1.23 2.51; Ru(s) -0.14 0.41 -0.05; Ru(s) 1.22 -1.90 -0.05; H(l) 0.55 2.86 2.53; H(l) 2.14 -3.77 2.55; H(l) -3.57 0.00 2.28"}}, "notes": ["Some of the clean face's values are from a cell of another width."], "doubts": ["The barrier to getting through the layer from the gas has no estimate here, and may be what limits this step."], "run_times": ["a search for a fragment's layers with the learned potential PET-MAD (217 atoms): 6,153 s on 16 vCPUs (AMD EPYC).", "anneals by molecular dynamics, and relaxations with a learned potential, and not DFT (139 atoms): 61 s on one shared H100.", "relaxations with a learned potential, and not DFT (139 atoms): 2 s on one shared H100.", "rev-vdW-DF2 relaxation of a slab in our DFT code, 4 runs (139 atoms): 289 to 749 s each on 16 vCPUs (AMD EPYC).", "rev-vdW-DF2 single point on a slab in our DFT code, with a search for lower electronic states, 4 runs (139 to 145 atoms): 71 to 1,580 s each on 16 vCPUs (AMD EPYC, Intel Xeon).", "a search for a fragment's poses with the learned potential PET-MAD (106 atoms): 143 s on 16 vCPUs (AMD EPYC).", "a search for a step's saddles with the learned potential PET-MAD, 2 runs (106 to 145 atoms): 2,220 to 2,593 s each on 16 vCPUs (AMD EPYC, Intel Xeon).", "a search for a fragment's poses among spectators with the learned potential PET-MAD (145 atoms): 520 s on 16 vCPUs (AMD EPYC).", "rev-vdW-DF2 search for a saddle and its ends in our DFT code, with the learned potential PET-MAD choosing the steps (145 atoms): 4,285 s on 16 vCPUs (Intel Xeon).", "r²SCAN+rVV10 single point on a slab in our DFT code, with a search for lower electronic states, 2 runs (139 to 145 atoms): 328 to 377 s each on 16 vCPUs (AMD EPYC).", "optB88-vdW single point on a slab in our DFT code, with a search for lower electronic states, 2 runs (139 to 145 atoms): 137 to 138 s each on 16 vCPUs (AMD EPYC, Intel Xeon).", "RPBE single point on a slab in our DFT code, with a search for lower electronic states, 2 runs (139 to 145 atoms): 64 to 256 s each on 16 vCPUs (AMD EPYC, Intel Xeon).", "rev-vdW-DF2 force constants of an adsorbate by finite differences in our DFT code (145 atoms): 2,452 s on 16 vCPUs (Intel Xeon)."]}